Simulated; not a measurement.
{"material": "amorphous Si₆₆B₃₄ oxynitride with 60% N", "nominal_atomic_percent": {"B": 14.12, "N": 35.08, "O": 23.39, "Si": 27.41}, "how_its_cells_were_made": "The learned potential PET-MAD-S 1.6 cooled 6 melts of about 100 atoms (starting temperature 3800 to 4400 K) at 110 to 120 K/ps, with its pressure corrected to DFT's, to 45% of their starting temperature, and then to 300 K in a few ps. VASP, in r²SCAN+rVV10 without spin, then relaxed each glass's atoms and volume at 0 K. Springs kept the hot anions from pairing. So fast a quench leaves more disorder than a real glass has, and the composition may really crystallise or unmix.", "caution": "Some of these results are doubtful; see the notes after them.", "cell": "Number 3 of 6. One cell's values scatter about the glass's.", "atoms_in_the_cell": {"B": 14, "N": 34, "O": 22, "Si": 26}, "structure": {"method": "A learned potential's quench, last relaxed in r²SCAN+rVV10 by our DFT code.", "cubic_cell_side_angstrom": 10.529, "positions_angstrom": {"B": [[5.18, 7.47, 7.4], [1.45, 6.8, 2.21], [4.26, 4.09, 6.52], [7.24, 7.78, 6.08], [4.6, 0.04, 3.45], [0.34, 4.69, 1.74], [5.6, 2.0, 7.7], [6.78, 3.35, 6.8], [5.33, 8.9, 5.27], [8.02, 1.07, 7.04], [8.22, 8.95, 9.82], [4.94, 10.43, 1.22], [8.73, 4.55, 7.7], [3.99, 6.68, 9.83]], "N": [[4.37, 4.19, 3.16], [8.9, 0.17, 6.82], [6.29, 0.13, 1.73], [1.26, 5.02, 7.58], [7.18, 2.86, 2.97], [4.66, 7.37, 8.73], [10.01, 8.55, 4.07], [0.32, 4.75, 0.26], [4.92, 1.36, 8.6], [2.99, 3.47, 0.73], [8.14, 10.5, 3.42], [10.26, 1.06, 9.71], [8.16, 7.02, 5.26], [4.48, 9.34, 4.16], [5.3, 3.44, 6.99], [9.18, 1.57, 1.68], [2.01, 8.02, 2.78], [6.05, 5.17, 4.61], [6.99, 1.98, 7.13], [7.04, 8.09, 9.69], [1.73, 5.34, 2.12], [4.69, 9.83, 10.44], [6.56, 6.91, 7.14], [2.78, 5.92, 9.74], [0.68, 3.76, 5.54], [4.6, 8.21, 6.35], [10.05, 3.97, 2.69], [3.38, 4.86, 5.8], [6.78, 8.9, 5.34], [0.12, 10.19, 1.99], [8.76, 5.7, 8.55], [8.53, 9.69, 0.45], [7.72, 4.41, 6.63], [2.11, 8.81, 5.36]], "O": [[9.06, 8.87, 8.76], [6.49, 5.46, 9.75], [1.01, 6.44, 5.14], [3.44, 9.85, 7.88], [9.57, 3.49, 7.86], [8.11, 3.78, 0.58], [2.25, 7.48, 7.57], [5.41, 1.05, 3.99], [0.36, 6.96, 9.37], [6.57, 5.29, 1.95], [1.36, 2.21, 7.82], [1.98, 2.96, 3.37], [8.63, 6.28, 0.49], [4.58, 7.16, 0.47], [7.59, 8.18, 2.66], [2.45, 0.72, 9.73], [10.33, 1.63, 4.17], [3.8, 6.79, 4.06], [3.98, 0.17, 2.19], [10.23, 8.27, 6.68], [0.88, 10.15, 7.85], [0.21, 7.22, 1.71]], "Si": [[4.35, 5.36, 4.41], [1.64, 6.38, 8.55], [9.83, 5.88, 9.97], [2.99, 8.73, 6.86], [8.2, 8.51, 4.18], [0.48, 3.11, 3.97], [2.11, 4.79, 0.3], [2.92, 3.81, 2.33], [7.62, 9.62, 1.88], [5.36, 8.3, 10.04], [0.54, 8.03, 5.34], [9.9, 9.6, 7.58], [9.79, 0.4, 0.56], [8.66, 3.11, 1.95], [3.89, 0.24, 9.16], [7.26, 6.58, 8.79], [0.54, 3.46, 7.28], [6.76, 1.15, 3.09], [7.2, 5.71, 5.71], [1.1, 0.93, 8.86], [0.39, 8.65, 2.58], [6.1, 4.23, 3.1], [3.11, 8.28, 4.04], [9.71, 0.67, 3.03], [1.6, 5.16, 5.92], [7.37, 5.22, 0.57]]}}, "density": {"method": "The volume that VASP's r²SCAN+rVV10 gave after the learned potential's quench.", "known_error": "It was 4% from the measured density (root mean square) in 45 oxide glasses and dense films.", "g_per_cm3": 2.43}, "thermal_conductivity": {"method": "Calculated by the harmonic theory of Allen and Feldman, in r²SCAN+rVV10 without spin, by our plane-wave PAW DFT code. That relaxed the cell's atoms again at its volume, to 0.003 eV/Å, and found its force constants by perturbation theory, at 500 eV and Γ. They were interpolated to 4×4×4 wavevectors, with the long-ranged forces of the Born charges. A mode's diffusivity sums its couplings to the others by the heat flux, and we gave that sum's delta function a Gaussian's standard deviation of 2 meV, which is four spacings of the lower half of the modes. The modes have Bose–Einstein statistics, and the structure is frozen at every temperature. Anharmonicity, the long free paths of sound waves, any electrons' heat and a film's interfaces are left out.", "known_error": "It usually reads low, and it failed its check on films. For about 55 bulk oxide glasses at room temperature, it gave a median 0.8 of the measured value, and 0.65 to 1.1 for eight in ten. About a quarter of those were measured as diffusivities, which we multiplied by our own heat capacities. For 19 oxide and nitride films the median was 0.8 too, but that range was 0.5 to 1.6, and it predicted the changes between one laboratory's films no better than assuming none. In–Zn and In–Ga–Zn oxides read 0.45 to 0.75, and no oxide of Hf or Zr could be checked. Other temperatures are nearly unchecked, and the cold values can be much lower still, as Si₃N₄'s was at 100 K.", "at_300_k_w_per_m_k": 0.974, "along_x_y_and_z_at_300_k_w_per_m_k": [1.11, 0.929, 0.883], "by_temperature_w_per_m_k": {"100 K": 0.396, "150 K": 0.603, "200 K": 0.762, "250 K": 0.882, "300 K": 0.974, "400 K": 1.1, "500 K": 1.18, "600 K": 1.23}}, "dielectric_response": {"method": "Perturbation theory in r²SCAN+rVV10 by our DFT code, on a shifted 2×2×2 mesh, with the ions' part from the harmonic modes at Γ. One soft mode can dominate that part in a cell.", "known_error": "These weren't themselves checked against measurements. In 356 oxide cells both constants were a median 2% above those of a method in VASP, whose static constant erred by about 25% against measured oxides. That one was 1.6 to 1.8 times too high for five of nine films with much La or Zr, and only 0.4 to 0.6 of the four highest measured constants, those of Nb₂O₅, SrTa₂O₆, LaLuO₃ and a bismuth borate.", "electronic_dielectric_constant": 3.09, "static_dielectric_constant": 5.94, "mean_born_charges_e": {"B": 1.99, "N": -2.12, "O": -1.78, "Si": 3.22}}, "notes_on_the_results": {"caution": ["In this cell, as last relaxed in r²SCAN+rVV10 by our DFT code, boron has only two neighbours within 2 Å at 2 of 14 sites. The learned potential's fast quench often leaves such atoms, which a real glass needn't have. In r²SCAN+rVV10, cells with them typically have a harmonic mode at 1,800 to 2,100 cm⁻¹, which cells without them lack."]}, "run_times": ["r²SCAN+rVV10 relaxation, perturbation theory with a field and Allen–Feldman sums in our DFT code (96 atoms): 358 s on 16 vCPUs (AMD EPYC)."]}